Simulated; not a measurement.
{"fragment": "Ir(CH3NC(CH3)NCH2)", "formula": "IrC4H8N2", "face": "IrAl(110)", "about": "Part of a network of reactions for the thermal atomic layer deposition of IrAl on itself. The slab was cut from the crystal at rev-vdW-DF2's lattice (a = 3.006 Å), and is 6.5 Å thick, with its lowest 50% of atoms held and Al and Ir outermost. In rev-vdW-DF2 it had the lowest surface energy, by only 1 to 3%, of 8 endings of 5 low-index faces that aren't polar, each in its smallest cell, at chemical potentials midway between those of the film's equilibria with its two neighbouring solids. In rev-vdW-DF2's tests of this slab with Cl, CO and an adatom, a finer k-mesh than the energies' moved an energy of adsorption by up to 0.04 eV (2.2%), a wider cell (where the site was the same) by 0.02 eV (1.0%), and more held layers by 0.08 eV (4.1%), where the percentages are of those energies' mean size.", "method": "Plane-wave PAW DFT. rev-vdW-DF2 made the structures and vibrations, from starts that learned potentials proposed, and r²SCAN+rVV10, optB88-vdW and RPBE are single points on those structures. optB88-vdW is close kin to rev-vdW-DF2, so their agreement shows little, and RPBE has no dispersion, so it binds large fragments too weakly. A star marks what is adsorbed. Each fragment is alone in its cell on a clean face, where a film that grows is crowded and rough. Energies are electronic, with no zero-point energy unless they say so. The slab is Al32Ir32, with its lowest 32 atoms held, in a cell of 1.02 nm² by 25 Å, with a dipole correction. Its k-mesh is 2×2 shifted for structures and 3×3 for energies, which are extrapolated from a Gaussian smearing of 0.2 eV. Each energy had a search for lower electronic states. rev-vdW-DF2's also tested for a magnet, and the other methods have spin only where it found one. Free molecules and solids were relaxed in rev-vdW-DF2 too, in cells and meshes of their own, and each method has one cutoff for them and the slab. Atoms count as bonded within 1.22 times the sum of their covalent radii plus 0.1 Å, and hollows of different stacking aren't told apart. Wavenumbers are with the slab held still, so by the reduced mass the stretch of a bond to one of its atoms is too low, by up to about half where that atom is much the lighter.", "search": "The learned potential PET-MAD relaxed 112 starts, which were made by docking it at random sites. It then tried 96 changes to the lowest. Another learned potential relaxed 144 more starts. DFT relaxed 5 of the proposed structures.", "known_errors": ["Against 9 binding energies of H, O and small molecules on Ru, Rh and Ir, derived from measurements, the mean absolute error was 0.33 eV (29% of the mean size) in rev-vdW-DF2, 0.49 (43%) in r²SCAN+rVV10, 0.33 (29%) in optB88-vdW and 0.29 (25%) in RPBE. In rev-vdW-DF2, all of them were too strong. RPBE's error is mostly that of NH₃ and two alkanes, which it binds too weakly or not at all. In rev-vdW-DF2, 7 differences between them of over 0.2 eV (0.61 on average) were 25% off, and 100% had the right sign. So rev-vdW-DF2 missed our pass mark (0.2 eV and 25%, with differences under 50% off and 85% right in sign). Trends between faces are barely tested. No measured case had a halogen, a precursor or a large ligand, or was on Mo or a compound.", "In all 26 whole reactions that were checked against tabulated enthalpies (of metal halides, carbonyls and RuO₄), all four methods put the way from the gaseous precursor to the film too far uphill, by a mean 1.6 to 1.9 eV a molecule (47% to 57% of the mean size). Their spread doesn't show this error, and how it's shared among the steps is unknown.", "A random 75 early fragments were searched again, about three times as hard and from another seed. In rev-vdW-DF2 that found a state over 0.1 eV lower (3% of a mean formation energy) in 6 of them, by at most 0.8 eV. The larger ones among them had had about 50 to 65 starts on PET-MAD, where later ones have 112."], "first_starts_that_became_something_else_on_PET-MAD": {"IrH(CH3NC(CH3)NCH)*": 2, "Ir(CH3NC(CH3)NCH)* + H*": 1}, "formation_energy_eV": {"reaction": "Ir(solid) + 4 CH4(g) + 2 NH3(g) → Ir(CH3NC(CH3)NCH2)* + 7 H2(g)", "rev-vdW-DF2": 4.9, "r²SCAN+rVV10": 5.41, "optB88-vdW": 4.74, "RPBE": 6.83, "range": "2.09 eV, 38% of their mean size (0.67 eV without RPBE)", "signs": "agree"}, "in_rev-vdW-DF2": {"bonded": "Ir to 1 Al and 2 Ir; C to 1 Ir; N to 1 Al and 1 Ir", "bonds_to_the_slab_Å": {"Ir1–Al(s)": [2.35], "Ir1–Ir(s)": [2.45, 2.61], "C2–Ir(s)": [2.13], "N5–Al(s)": [2.0], "N5–Ir(s)": [2.39]}, "own_bonds_Å": {"C2–N5": 1.49, "N5–C6": 1.38, "C6–C7": 1.5, "Ir1–N11": 1.98, "C6–N11": 1.32, "N11–C12": 1.47}, "bader_charge_e": -1.15, "bader_charges_e": {"Ir1": -0.4, "C2": 0.13, "N5": -1.25, "C6": 0.95, "C7": 0.02, "N11": -1.08, "C12": 0.31}, "work_function_eV": {"clean": 5.22, "with_it": 3.76}, "d_band_centre_of_the_bonded_atoms_when_clean_eV": -1.69, "largest_move_of_a_slab_atom_Å": 0.28, "wavenumbers_cm-1": "34 78 89 105 137 148 179 206 219 227 263 323 338 388 508 532 572 664 740 822 917 995 1001 1068 1086 1114 1136 1159 1280 1350 1376 1406 1415 1424 1439 1450 1492 2904 2912 2943 2970 2992 2995 3001 3073", "poses_and_their_eV_above_it_on_the_structures_mesh": [["Ir to 1 Al and 2 Ir; C to 1 Ir; N to 1 Al and 1 Ir", 0.0], ["Ir to 2 Al and 2 Ir; C to 1 Al and 1 Ir; N to 1 Al and 1 Ir", 0.23], ["Ir to 2 Al and 2 Ir; C to 1 Ir; N to 1 Ir", 0.29]], "structure_Å": "Ir1 0.00 0.00 1.63; C2 -4.52 -1.25 1.81; H3 -5.25 -0.66 2.38; H4 -4.34 -2.20 2.35; N5 -3.22 -0.54 1.66; C6 -2.76 0.20 2.73; C7 -3.76 0.73 3.72; H8 -3.32 1.49 4.37; H9 -4.61 1.19 3.18; H10 -4.16 -0.08 4.35; N11 -1.46 0.43 2.89; C12 -0.98 1.41 3.87; H13 -1.44 2.40 3.71; H14 0.11 1.52 3.73; H15 -1.15 1.07 4.90; Al(s) -1.07 1.11 -0.15; Ir(s) 0.05 -1.62 -0.22; Ir(s) 1.69 0.83 -0.18; Ir(s) -5.28 -1.45 -0.17; Al(s) -2.55 -1.56 0.08; Ir(s) -3.67 0.92 -0.18"}, "run_times": ["a search for a fragment's poses with the learned potential PET-MAD (79 atoms): 443 s on 16 vCPUs (AMD EPYC).", "relaxations with a learned potential, and not DFT (79 atoms): 25 s on one shared H100.", "rev-vdW-DF2 relaxation of a slab, 6 runs (64 to 79 atoms): 18 to 421 s each on 16 vCPUs (AMD EPYC, Intel Xeon).", "rev-vdW-DF2 single point on a slab, with a search for lower electronic states, 3 runs (64 to 79 atoms): 13 to 457 s each on 16 vCPUs (AMD EPYC, Intel Xeon).", "r²SCAN+rVV10 single point on a slab, with a search for lower electronic states, 2 runs (64 to 79 atoms): 79 to 245 s each on 16 vCPUs (AMD EPYC, Intel Xeon).", "optB88-vdW single point on a slab, with a search for lower electronic states, 2 runs (64 to 79 atoms): 30 to 44 s each on 16 vCPUs (AMD EPYC).", "RPBE single point on a slab, with a search for lower electronic states, 2 runs (64 to 79 atoms): 19 to 34 s each on 16 vCPUs (AMD EPYC).", "rev-vdW-DF2 force constants of an adsorbate by finite differences in the DFT code, 3 runs (79 atoms): 329 to 793 s each on 16 vCPUs (AMD EPYC, Intel Xeon)."]}